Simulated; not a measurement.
{"fragment": "CH3C(CH2)C(CH3)CH3", "formula": "C6H11", "face": "Ru(0001)", "about": "Part of a network of reactions for the thermal atomic layer deposition of Ru on itself. The slab was cut from the crystal at rev-vdW-DF2's lattice (a = 2.711, c = 4.276 Å), and is 6.4 Å thick, with its lowest 50% of atoms held. In rev-vdW-DF2's tests of this slab with Cl, CO and an adatom, a finer k-mesh than the energies' moved an energy of adsorption by up to 0.01 eV (0.5%), a wider cell (where the site was the same) by 0.01 eV (0.6%), and more held layers by 0.07 eV (3.3%), where the percentages are of those energies' mean size.", "method": "Plane-wave PAW DFT. rev-vdW-DF2 made the structures and vibrations, from starts that learned potentials proposed, and r²SCAN+rVV10, optB88-vdW and RPBE are single points on those structures. optB88-vdW is close kin to rev-vdW-DF2, so their agreement shows little, and RPBE has no dispersion, so it binds large fragments too weakly. A star marks what is adsorbed. Each fragment is alone in its cell on a clean face, where a film that grows is crowded and rough. Energies are electronic, with no zero-point energy unless they say so. The slab is Ru64, with its lowest 32 atoms held, in a cell of 1.02 nm² by 25 Å, with a dipole correction. Its k-mesh is 2×2 shifted for structures and 3×3 shifted for energies, which are extrapolated from a Gaussian smearing of 0.2 eV. Each energy had a search for lower electronic states. rev-vdW-DF2's also tested for a magnet, and the other methods have spin only where it found one. Free molecules and solids were relaxed in rev-vdW-DF2 too, in cells and meshes of their own, and each method has one cutoff for them and the slab. Atoms count as bonded within 1.22 times the sum of their covalent radii plus 0.1 Å, and hollows of different stacking aren't told apart. Wavenumbers are with the slab held still, so by the reduced mass the stretch of a bond to one of its atoms is too low, by up to about half where that atom is much the lighter.", "search": "The learned potential PET-MAD relaxed 64 starts, which were made by docking it at random sites. It then tried 32 changes to the lowest. Another learned potential relaxed 96 more starts. DFT relaxed 5 of the proposed structures.", "known_errors": ["Against 9 binding energies of H, O and small molecules on Ru, Rh and Ir, derived from measurements, the mean absolute error was 0.33 eV (29% of the mean size) in rev-vdW-DF2, 0.49 (43%) in r²SCAN+rVV10, 0.33 (29%) in optB88-vdW and 0.29 (25%) in RPBE. In rev-vdW-DF2, all of them were too strong. RPBE's error is mostly that of NH₃ and two alkanes, which it binds too weakly or not at all. In rev-vdW-DF2, 7 differences between them of over 0.2 eV (0.61 on average) were 25% off, and 100% had the right sign. So rev-vdW-DF2 missed our pass mark (0.2 eV and 25%, with differences under 50% off and 85% right in sign). Trends between faces are barely tested. No measured case had a halogen, a precursor or a large ligand, or was on Mo or a compound.", "A random 75 early fragments were searched again, about three times as hard and from another seed. In rev-vdW-DF2 that found a state over 0.1 eV lower (3% of a mean formation energy) in 6 of them, by at most 0.8 eV. The larger ones among them had had about 50 to 65 starts on PET-MAD, where later ones have 112."], "formation_energy_eV": {"reaction": "6 CH4(g) → CH3C(CH2)C(CH3)CH3* + 6.5 H2(g)", "rev-vdW-DF2": 3.28, "r²SCAN+rVV10": 3.52, "optB88-vdW": 3.34, "RPBE": 5.91, "range": "2.63 eV, 66% of their mean size (0.24 eV without RPBE)", "signs": "agree"}, "in_rev-vdW-DF2": {"bonded": "C to 1 Ru (×2); H to 1 Ru", "bonds_to_the_slab_Å": {"C1–Ru(s)": [2.18], "H7–Ru(s)": [1.93], "C9–Ru(s)": [2.2]}, "own_bonds_Å": {"C1–C4": 1.44, "C4–C5": 1.5, "C5–H7": 1.16, "C4–C9": 1.46, "C9–C10": 1.52, "C9–C14": 1.52}, "bader_charge_e": -0.25, "bader_charges_e": {"C1": -0.15, "C4": -0.08, "C5": -0.05, "C9": -0.09, "C10": 0.01, "C14": 0.01}, "work_function_eV": {"clean": 5.3, "with_it": 4.21}, "d_band_centre_of_the_bonded_atoms_when_clean_eV": -1.46, "largest_move_of_a_slab_atom_Å": 0.07, "wavenumbers_cm-1": "59 82 91 191 195 210 267 288 324 345 375 398 408 450 466 566 680 699 850 880 910 937 959 970 985 1029 1128 1132 1246 1289 1325 1338 1355 1370 1381 1408 1414 1431 1438 1522 2316 2776 2854 2871 2918 2923 2930 2957 3007 3031 3080", "poses_and_their_eV_above_it_on_the_structures_mesh": [["C to 1 Ru (×2); H to 1 Ru", 0.0], ["C to 1 Ru (×3); H to 1 Ru", 0.03], ["C to 1 Ru (×3); H to 1 Ru", 0.07], ["C to 2 Ru; C to 1 Ru (×2)", 0.08], ["C to 2 Ru; H to 1 Ru; C to 1 Ru (×2)", 0.09]], "structure_Å": "C1 0.00 0.00 2.23; H2 -0.01 1.04 2.55; H3 -0.86 -0.57 2.60; C4 1.26 -0.70 2.22; C5 1.19 -2.17 2.53; H6 0.16 -2.53 2.61; H7 1.79 -2.89 1.86; H8 1.71 -2.38 3.48; C9 2.55 -0.02 2.26; C10 3.70 -0.78 2.92; H11 4.65 -0.26 2.76; H12 3.54 -0.85 4.02; H13 3.82 -1.81 2.54; C14 2.54 1.42 2.74; H15 1.78 2.06 2.24; H16 3.52 1.90 2.60; H17 2.29 1.47 3.82; Ru(s) -0.03 -0.12 0.05; Ru(s) 1.35 -2.53 0.02; Ru(s) 2.71 -0.12 0.06"}, "run_times": ["a search for a fragment's poses with the learned potential PET-MAD (81 atoms): 199 s on 16 vCPUs (AMD EPYC).", "relaxations with a learned potential, and not DFT (81 atoms): 12 s on one shared H100.", "rev-vdW-DF2 relaxation of a slab, 6 runs (64 to 81 atoms): 29 to 197 s each on 16 vCPUs (AMD EPYC).", "rev-vdW-DF2 single point on a slab, with a search for lower electronic states, 4 runs (64 to 81 atoms): 18 to 319 s each on 16 vCPUs (AMD EPYC).", "r²SCAN+rVV10 single point on a slab, with a search for lower electronic states, 2 runs (64 to 81 atoms): 115 to 133 s each on 16 vCPUs (AMD EPYC).", "optB88-vdW single point on a slab, with a search for lower electronic states, 2 runs (64 to 81 atoms): 35 to 44 s each on 16 vCPUs (AMD EPYC).", "RPBE single point on a slab, with a search for lower electronic states, 2 runs (64 to 81 atoms): 31 to 40 s each on 16 vCPUs (AMD EPYC).", "rev-vdW-DF2 force constants of an adsorbate by finite differences in the DFT code, 3 runs (81 atoms): 353 to 438 s each on 16 vCPUs (AMD EPYC)."]}